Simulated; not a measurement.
{"step": "Mo(acac)* + O* → Mo(CH3C(O)CC(CH3)O)* + OH*", "abbreviations": {"acac": "acetylacetonate, C5H7O2"}, "face": "Mo(110)", "about": "Part of a network of reactions for the thermal atomic layer deposition of Mo on itself. The slab was cut from the crystal at rev-vdW-DF2's lattice (a = 3.149 Å), and is 6.7 Å thick, with its lowest 50% of atoms held. In rev-vdW-DF2's tests of this slab with Cl, CO and an adatom, a finer k-mesh than the energies' moved an energy of adsorption by up to 0.03 eV (1.5%), a wider cell (where the site was the same) by 0.02 eV (0.8%), and more held layers by 0.02 eV (0.9%), where the percentages are of those energies' mean size. ", "method": "Plane-wave PAW DFT in our DFT code. rev-vdW-DF2 made the structures and vibrations, from starts that learned potentials proposed, and r²SCAN+rVV10, optB88-vdW and RPBE are single points on those structures. optB88-vdW is close kin to rev-vdW-DF2, so their agreement shows little, and RPBE has no dispersion, so it binds large fragments too weakly. A star marks what is adsorbed. Each fragment is alone in its cell on a clean face, where a film that grows is crowded and rough. Energies are electronic, with no zero-point energy unless they say so. The slab is Mo64, with its lowest 32 atoms held, in a cell of 1.12 nm² by 25 Å, with a dipole correction. Its k-mesh is 2×2 shifted for structures and 3×3 for energies, which are extrapolated from a Gaussian smearing of 0.2 eV. Each energy had a search for lower electronic states. rev-vdW-DF2's also tested for a magnet, and the other methods have spin only where it found one. Wavenumbers are with the slab held still, so by the reduced mass the stretch of a bond to one of its atoms is too low, by up to about half where that atom is much the lighter. Reactants and products are each at their lowest found, and apart, from runs that aren't among those timed here. Atoms count as bonded within 1.22 times the sum of their covalent radii plus 0.1 Å, and hollows of different stacking aren't told apart.", "search": "The learned potential PET-MAD began 18 scans and 40 guesses with the bonds half made, and refined the lowest, which it also tried at 24 other places. Another learned potential climbed from 32 copies of the lowest tops. A second search began from a low pose of Mo(acac)* that DFT had relaxed. DFT tried 3 of the lowest paths, and a lower one may exist. Moves between sites and conformers are taken to be faster than the step. One calculator jumped between all these structures, which is the likely cause of any warning on its trajectory's energy.", "known_errors": ["Against 15 barriers of small molecules on Ru, Rh, Ir and NiAl, derived from measurements (three are those of functionals that match molecular beams, one of them RPBE), the mean absolute error was 0.41 eV (46% of the mean size) in rev-vdW-DF2, 0.50 (55%) in r²SCAN+rVV10, 0.35 (39%) in optB88-vdW and 0.16 (18%) in RPBE. On average rev-vdW-DF2 put the 7 from the gas 0.56 eV (77%) too low, the 5 splittings on the surface 0.29 eV (31%) too low and the 3 recombinations 0.28 eV (22%) too high. In rev-vdW-DF2, 29 differences between them of over 0.2 eV (0.87 on average) were 58% off, and 86% had the right sign. So rev-vdW-DF2 missed our pass mark (0.2 eV and 25%, with differences under 50% off and 85% right in sign). RPBE met it. Trends between faces are barely tested. No measured case had a halogen, a precursor or a large ligand, or was on Mo or a silicide.", "In all 26 whole reactions that were checked against tabulated enthalpies (of metal halides, carbonyls and RuO₄), all four methods put the way from the gaseous precursor to the film too far uphill, by a mean 1.6 to 1.9 eV a molecule (47% to 57% of the mean size). Their spread doesn't show this error, and how it's shared among the steps is unknown.", "A random 162 steps were searched again on PET-MAD alone, about three times as hard and from another seed. In rev-vdW-DF2 its top was over 0.1 eV lower (about 14% of a typical barrier) in 24, and that much higher in 11. Only 10 of the lower ones were converged saddles that lead to the products, and those were at most 0.5 eV lower.", "As a test of the program alone, VASP made r²SCAN+rVV10 single points on the same structures for 1099 steps of smaller fragments without spin. Its barriers differed from our DFT code's by a mean 0.004 eV (0.6% of their mean size), and by at most 0.03."], "outcome": "The top is a saddle that was converged on DFT's forces, with a negative curvature along its mode. DFT relaxations from its two sides gave the structures before and after it. Those could stop at 0.05 eV/Å, so either may be a shelf and no true minimum.", "top_above_the_reactants_eV": {"rev-vdW-DF2": 1.77, "r²SCAN+rVV10": 1.76, "optB88-vdW": 1.82, "RPBE": 1.94, "range": "0.18 eV, 10% of their mean size (0.06 eV without RPBE)"}, "reaction_energy_eV": {"rev-vdW-DF2": 0.75, "r²SCAN+rVV10": 0.77, "optB88-vdW": 0.74, "RPBE": 0.7, "range": "0.07 eV, 9% of their mean size (0.03 eV without RPBE)", "signs": "agree"}, "rates": {"about": "By transition-state theory, at kT/h over the highest in free energy of the top and the two sides, with no tunnelling, diffusion or count of equivalent paths. Where two fragments meet, a constant is per site, and is to be multiplied by both coverages. The adsorbate's atoms vibrate harmonically on a rigid slab, with imaginary modes and those under 50 cm⁻¹ raised to that, which understates the entropy of what is loosely bound.", "°C": [200, 300, 400], "forward": {"rev-vdW-DF2_zero_point_change_to_the_top_eV": -0.15, "rev-vdW-DF2_prefactor_over_the_top_at_300_°C_per_s": "5.3e+12", "log10_rate_constant_per_s": {"rev-vdW-DF2": [-4.6, -1.6, 0.6], "r²SCAN+rVV10": [-4.5, -1.4, 0.7], "optB88-vdW": [-5.2, -2.0, 0.2], "RPBE": [-6.5, -3.1, -0.7], "range": [2.0, 1.7, 1.4], "range_without_RPBE": [0.7, 0.6, 0.5]}}, "backward": {"rev-vdW-DF2_zero_point_change_to_the_top_eV": -0.15, "rev-vdW-DF2_prefactor_over_the_top_at_300_°C_per_s": "1.4e+12", "log10_rate_constant_per_s": {"rev-vdW-DF2": [2.9, 4.5, 5.7], "r²SCAN+rVV10": [3.2, 4.8, 5.9], "optB88-vdW": [2.2, 4.0, 5.2], "RPBE": [0.5, 2.5, 4.0], "range": [2.7, 2.3, 1.9], "range_without_RPBE": [1.0, 0.8, 0.7]}}}, "in_rev-vdW-DF2": {"apart": {"Mo(acac)*": "Mo to 4 Mo; C to 1 Mo (×2); O to 2 Mo; C to 2 Mo", "O*": "O to 3 Mo", "Mo(CH3C(O)CC(CH3)O)*": "Mo to 4 Mo; C to 2 Mo; C to 1 Mo; O to 2 Mo", "OH*": "O to 3 Mo"}, "along_the_path": {"before": {"eV_against_the_top_on_the_structures_mesh": -1.28, "parting_C8–H9_Å": 1.11, "forming_H9–O16_Å": 2.22, "bonded": "Mo to 4 Mo; C to 1 Mo; O to 3 Mo (×2); C to 2 Mo"}, "top": {"eV_against_the_top_on_the_structures_mesh": 0.0, "parting_C8–H9_Å": 1.62, "forming_H9–O16_Å": 1.15, "bonded": "Mo to 4 Mo; C to 1 Mo; O to 3 Mo (×2); C to 2 Mo; H to 1 Mo"}, "after": {"eV_against_the_top_on_the_structures_mesh": -0.22, "parting_C8–H9_Å": 2.83, "forming_H9–O16_Å": 0.97, "bonded": "Mo to 4 Mo; C to 1 Mo (×2); O to 3 Mo (×2); C to 2 Mo"}}, "at_the_top": {"bonds_to_the_slab_Å": {"Mo1–Mo(s)": [2.42, 2.46, 2.64, 3.02], "C6–Mo(s)": [2.21], "O7–Mo(s)": [2.14, 2.15, 2.23], "C8–Mo(s)": [2.29, 2.3], "H9–Mo(s)": [2.08], "O16–Mo(s)": [2.12, 2.18, 2.19]}, "own_bonds_Å": {"C2–C6": 1.5, "C6–O7": 1.46, "C6–C8": 1.5, "Mo1–C10": 2.67, "C8–C10": 1.44, "C10–C11": 1.51, "Mo1–O15": 2.07, "C10–O15": 1.33, "H9–O16": 1.15}, "bader_charge_e": -2.11, "bader_charges_e": {"Mo1": 0.36, "C2": 0.03, "C6": 0.18, "O7": -1.07, "C8": -0.5, "C10": 0.6, "C11": -0.01, "O15": -1.12, "O16": -1.14}, "work_function_eV": {"clean": 4.84, "with_it": 4.31}, "d_band_centre_of_the_bonded_atoms_when_clean_eV": -0.21, "largest_move_of_a_slab_atom_Å": 0.22, "wavenumbers_cm-1": "1026i 100 105 120 133 150 159 206 209 218 219 254 284 304 339 357 373 399 443 450 476 489 591 614 721 850 889 954 980 997 1069 1103 1158 1234 1281 1333 1342 1383 1412 1417 1424 1506 2816 2912 2930 2989 3015 3025", "structure_Å": "Mo1 0.00 0.00 1.88; C2 2.67 -3.67 3.35; H3 2.21 -4.67 3.25; H4 2.14 -3.11 4.14; H5 3.72 -3.80 3.66; C6 2.62 -2.92 2.06; O7 1.31 -2.95 1.42; C8 3.13 -1.51 1.95; H9 4.73 -1.80 1.99; C10 2.50 -0.47 2.71; C11 3.24 0.80 3.05; H12 3.73 0.65 4.03; H13 4.08 1.01 2.34; H14 2.58 1.67 3.13; O15 1.34 -0.62 3.33; O16 5.68 -2.19 1.46; Mo(s) -1.13 -1.17 0.03; Mo(s) -1.99 1.39 0.08; Mo(s) 1.70 -1.11 0.20; Mo(s) 0.77 1.38 0.05; Mo(s) 2.70 -3.84 0.05; Mo(s) -0.14 -3.74 0.06; Mo(s) 4.36 -1.16 0.04; Mo(s) 7.07 -1.17 0.13; Mo(s) 5.38 -3.80 0.11"}}, "run_times": ["a search for a fragment's poses with the learned potential PET-MAD (79 atoms): 266 s on 16 vCPUs (AMD EPYC).", "a search for a step's saddles with the learned potential PET-MAD, 2 runs (80 atoms): 1,220 to 1,569 s each on 16 vCPUs (Intel Xeon).", "rev-vdW-DF2 search for a saddle and its ends in our DFT code, with the learned potential PET-MAD choosing the steps, 2 runs (80 atoms): 1,240 to 1,538 s each on 16 vCPUs (AMD EPYC, Intel Xeon).", "rev-vdW-DF2 relaxation of a slab in our DFT code (64 atoms): 29 s on 16 vCPUs (AMD EPYC).", "rev-vdW-DF2 single point on a slab in our DFT code, with a search for lower electronic states, 3 runs (64 to 80 atoms): 20 to 509 s each on 16 vCPUs (AMD EPYC).", "r²SCAN+rVV10 single point on a slab in our DFT code, with a search for lower electronic states, 2 runs (64 to 80 atoms): 166 to 501 s each on 16 vCPUs (AMD EPYC, Intel Xeon).", "optB88-vdW single point on a slab in our DFT code, with a search for lower electronic states, 2 runs (64 to 80 atoms): 41 to 179 s each on 16 vCPUs (AMD EPYC, Intel Xeon).", "RPBE single point on a slab in our DFT code, with a search for lower electronic states, 2 runs (64 to 80 atoms): 45 to 211 s each on 16 vCPUs (AMD EPYC, Intel Xeon).", "searches for saddles and their ends with a learned potential, and not DFT (80 atoms): 25 s on one shared H100.", "rev-vdW-DF2 force constants of an adsorbate by finite differences in our DFT code, 3 runs (80 atoms): 547 to 768 s each on 16 vCPUs (AMD EPYC, Intel Xeon)."]}